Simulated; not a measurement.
{"formula": "ZnGeN2", "space_group": "Pna2_1", "property": "spin–orbit splittings at the band edges", "method": {"name": "r²SCAN with spin–orbit coupling", "program": "dft", "known_error": "In our tests on 11 semiconductors with no atom heavier than tellurium, r²SCAN's split-off energies were typically 5% under the measured ones (in Carrier and Wei, arXiv:cond-mat/0403409), while its gaps are usually too narrow, and its spin splittings have had only one test against measurement (Sakano et al., arXiv:1205.3005)."}, "notes": ["The bands, and so the gap, were made self-consistent with spin–orbit coupling, with no atom moved.", "The remaining notes are on the crystal's structure and ground state.", "The gap in r²SCAN is typically 20 to 30% too narrow, by our tests."], "values": {"r²SCAN_gap_without_the_coupling_eV": 2.3, "r²SCAN_gap_with_the_coupling_eV": 2.3, "valence_top_at": "Γ", "conduction_bottom_at": "Γ", "valence_spin_splitting_meV": 0, "valence_spin_splitting_coefficient_α_eV_Å": "under 0.05", "conduction_spin_splitting_meV": 0, "conduction_spin_splitting_coefficient_α_eV_Å": "under 0.05"}, "measured": ["The measured band gap is 3.4 eV, at 4 K, by photoluminescence, taken here to be of the form with space group Pna2_1 (quoted by Punya et al., Physical Review B, 2011).", "A measured gap includes the effects of vibrations and of spin–orbit coupling, which usually narrow it, and an optical one is lower again by the exciton's binding. Where the gap is indirect, a value that isn't said to be direct or indirect may be the lowest direct gap.", "Measured: band gap 3.2 eV (powder, diffuse reflectance at room temperature).", "Measured: band gap 3.2 eV.", "Measured: band gap 3.3 eV (orthorhombic)."], "structure": {"cell": {"a": 5.447, "b": 6.425, "c": 5.187}, "sites": [["Zn", "4a", 0.0837, 0.1245, 0], ["Ge", "4a", 0.0766, 0.6254, 0.0009], ["N", "4a", 0.0661, 0.61, 0.3596], ["N", "4a", 0.0979, 0.1403, 0.393]], "relaxed_in": "r²SCAN", "starting_structure": "a measured one from the Crystallography Open Database"}, "ground_state": {"method": "r²SCAN", "program": "dft", "energy_above_hull_meV_per_atom": 0, "magnetic_order": "none"}, "notes_on_the_results": {"notes": ["Without the coupling, the valence edge at Γ has three levels within 89 meV. With it, the second pair of levels there lies 59 meV lower than the first, and the third 90 meV lower. The closest fit to one threefold level has a split-off energy of 11 meV. That doesn't count as a value, since unrelated levels can fit so small an energy by chance.", "Without the coupling, the conduction edge isn't a threefold level that lies clear of the other bands, so it gets no split-off energy.", "Spins at the valence edge: the band's two branches lie within 1 meV of each other. Near Γ they have no splitting that is linear in k, or one with a coefficient under 0.05 eV Å.", "Spins at the conduction edge: the band's two branches lie within 1 meV of each other. Near Γ they have no splitting that is linear in k, or one with a coefficient under 0.05 eV Å."]}, "run_times": {"this_property": ["r²SCAN+SOC single point with band energies (16 atoms, 54 k-points, with a search for the band edges): 4.0 min on 16 vCPUs (Intel Xeon)."]}}